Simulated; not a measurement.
{"formula": "Cu3Cr8GeS16", "space_group": "R3m", "property": "electric field gradients and quadrupole couplings", "method": {"name": "r²SCAN", "program": "dft", "known_error": "In our tests on 74 crystals, none a known magnet or with a U, 83 quadrupole couplings lay typically 10% from the measured ones, but small ones can be far off, and in four salts with nearly degenerate d orbitals Fe's Mössbauer splittings were mostly 1.6 to 3 times too large."}, "notes": ["The gradients are for atoms at rest. Vzz is the tensor's principal value of largest size. A coupling is the size of eQVzz/h, for the isotope's tabulated quadrupole moment Q (Stone, IAEA, INDC(NDS)-0833, 2021). A site's number counts its element's sites in the structure's order.", "The gradients are those of the magnetic state, whose order, uneven filling of the orbitals or slight distortion can give a site a gradient or an asymmetry that the structure's symmetry forbids. Where it makes a site's atoms differ, the largest is given. An NQR line leaves out the hyperfine field of that order, which would split it.", "The remaining notes are on the crystal's structure and ground state.", "Without a U, r²SCAN can turn an insulating sulfide or selenide with moments into a metal, as r²SCAN did GaV₄S₈ in our tests, though most such metals had no gap in HSE06 either.", "r²SCAN can give a metal moments that are too large, or that the real one lacks, and can choose the wrong order."], "caution": "The crystal's structure or ground state is in some doubt; see the notes after the results.", "values": {"sites": {"Cu1": {"Vzz_1e21_V_per_m2": -0.44, "asymmetry": 0.0, "Vzz_axis": "along c (towards a neighbouring S)", "isotope": "63Cu", "quadrupole_coupling_size_MHz": 2.36, "highest_NQR_line_MHz": 1.18}, "Cu2": {"Vzz_1e21_V_per_m2": 2.32, "asymmetry": 0.0, "Vzz_axis": "along c (towards a neighbouring S)", "isotope": "63Cu", "quadrupole_coupling_size_MHz": 12.3, "highest_NQR_line_MHz": 6.16}, "Cu3": {"Vzz_1e21_V_per_m2": 1.0, "asymmetry": 0.0, "Vzz_axis": "along c (towards a neighbouring S)", "isotope": "63Cu", "quadrupole_coupling_size_MHz": 5.32, "highest_NQR_line_MHz": 2.66}, "Cr1": {"Vzz_1e21_V_per_m2": -0.26, "asymmetry": 0.0, "isotope": "53Cr", "quadrupole_coupling_size_MHz": 0.952, "highest_NQR_line_MHz": 0.476}, "Cr2": {"Vzz_1e21_V_per_m2": -0.39, "asymmetry": 0.0, "isotope": "53Cr", "quadrupole_coupling_size_MHz": 1.41, "highest_NQR_line_MHz": 0.706}, "Cr3": {"Vzz_1e21_V_per_m2": -2.41, "asymmetry": 0.19, "isotope": "53Cr", "quadrupole_coupling_size_MHz": 8.73, "highest_NQR_line_MHz": 4.39}, "Cr4": {"Vzz_1e21_V_per_m2": 2.34, "asymmetry": 0.21, "isotope": "53Cr", "quadrupole_coupling_size_MHz": 8.48, "highest_NQR_line_MHz": 4.27}, "Ge": {"Vzz_1e21_V_per_m2": -0.72, "asymmetry": 0.0, "isotope": "73Ge", "quadrupole_coupling_size_MHz": 3.4, "highest_NQR_line_MHz": 0.566}, "S1": {"Vzz_1e21_V_per_m2": 2.5, "asymmetry": 0.0, "isotope": "33S", "quadrupole_coupling_size_MHz": 4.2, "highest_NQR_line_MHz": 2.1}, "S2": {"Vzz_1e21_V_per_m2": 0.96, "asymmetry": 0.0, "isotope": "33S", "quadrupole_coupling_size_MHz": 1.61, "highest_NQR_line_MHz": 0.803}, "S3": {"Vzz_1e21_V_per_m2": 15.2, "asymmetry": 0.0, "isotope": "33S", "quadrupole_coupling_size_MHz": 25.4, "highest_NQR_line_MHz": 12.7}, "S4": {"Vzz_1e21_V_per_m2": 1.95, "asymmetry": 0.0, "isotope": "33S", "quadrupole_coupling_size_MHz": 3.28, "highest_NQR_line_MHz": 1.64}, "S5": {"Vzz_1e21_V_per_m2": 14.8, "asymmetry": 0.02, "isotope": "33S", "quadrupole_coupling_size_MHz": 24.9, "highest_NQR_line_MHz": 12.5}, "S6": {"Vzz_1e21_V_per_m2": 1.24, "asymmetry": 0.18, "isotope": "33S", "quadrupole_coupling_size_MHz": 2.09, "highest_NQR_line_MHz": 1.05}, "S7": {"Vzz_1e21_V_per_m2": 1.75, "asymmetry": 0.39, "isotope": "33S", "quadrupole_coupling_size_MHz": 2.94, "highest_NQR_line_MHz": 1.5}, "S8": {"Vzz_1e21_V_per_m2": -1.24, "asymmetry": 0.7, "isotope": "33S", "quadrupole_coupling_size_MHz": 2.09, "highest_NQR_line_MHz": 1.13}}}, "structure": {"cell": {"a": 7.016, "c": 34.208}, "sites": [["Cu", "3a", 0, 0, 0], ["Cu", "3a", 0, 0, 0.1247], ["Cu", "3a", 0, 0, 0.5003], ["Cr", "3a", 0, 0, 0.3154], ["Cr", "3a", 0, 0, 0.8107], ["Cr", "9b", 0.1617, 0.8383, 0.8935], ["Cr", "9b", 0.1632, 0.8368, 0.3967], ["Ge", "3a", 0, 0, 0.6251], ["S", "3a", 0, 0, 0.1918], ["S", "3a", 0, 0, 0.4341], ["S", "3a", 0, 0, 0.6912], ["S", "3a", 0, 0, 0.9329], ["S", "9b", 0.1574, 0.8426, 0.2692], ["S", "9b", 0.1571, 0.8429, 0.7688], ["S", "9b", 0.1771, 0.8229, 0.0223], ["S", "9b", 0.1775, 0.8225, 0.5209]], "relaxed_in": "r²SCAN", "starting_structure": "a guess, made by putting other elements into another crystal's structure, and relaxing or resizing it with learned potentials"}, "ground_state": {"method": "r²SCAN", "program": "dft", "energy_above_hull_meV_per_atom": 0, "magnetic_order": "antiferromagnetic", "kind_of_order_is_decided_in_this_method": false}, "notes_on_the_results": {"notes": ["By Löwdin's projections, Cu1's d orbitals hold 9.73 electrons, and dxy + dx²−y² − (dxz + dyz)/2 − dz² is −0.02, with z along the axis of Vzz; Cu2's d orbitals hold 9.68 electrons, and dxy + dx²−y² − (dxz + dyz)/2 − dz² is +0.04, with z along the axis of Vzz; Cu3's d orbitals hold 9.70 electrons, and dxy + dx²−y² − (dxz + dyz)/2 − dz² is +0.02, with z along the axis of Vzz. These counts move charge from anions to cations, so they compare only between sites with like neighbours, and to about 0.03 electron. A positive imbalance makes Vzz more positive, but uneven p orbitals, which aren't counted, often outweigh it.", "At Cr1, Cr2, Cr3, Cr4, Ge, S1, S2, S3, S4, S5, S6, S7 and S8, a coarser mesh of k-points may change the gradient by up to a quarter, or by 0.04 × 10²¹ V/m² where it is small.", "The remaining notes are on the crystal's structure and ground state.", "The magnetic order is undecided, since the lowest states are too close to rank with confidence."]}, "run_times": {"this_property": ["r²SCAN single point with electric field gradients, 2 runs (56 atoms, spin-polarised): 3.3 min (121 k-points) and 3.5 min (100 k-points) on 16 vCPUs (AMD EPYC).", "r²SCAN single point (56 atoms, 128 k-points, spin-polarised): 11 min on 16 vCPUs (Intel Xeon).", "Together these used 4.9 vCPU-hours."]}}